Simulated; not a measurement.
{"material": "amorphous SiO₂/largely crystalline HfO₂ with an oxide layer of 75% Ag and 25% Be", "family": "dipole layers between amorphous silica and largely crystalline hafnia", "design": {"dopant": "Be", "codopant": "Ag", "share": 75}, "added_cations_1e14_per_cm2": {"Ag": 5.44, "Be": 1.81}, "method": "Learned potentials made this structure. NEP89 quenched the two films, and PET-MAD relaxed them, and then, with every mass set to 25 u, melted the middle of the stack at 5000 K, held it at 3200 K for 4.5 ps, cooled it to 1400 K in 9 ps and then to 100 K, and relaxed it. r²SCAN at 500 eV (PAW, Γ point, dipole correction) then relaxed it for up to 12 steps, towards 0.12 eV/Å. Atoms tagged 0 stayed where the potentials put them, and those tagged 2 moved as one body. The undoped stacks' and crystalline oxides' values were calculated beforehand in the DFT code, with the same PAW files. A threshold shift is the vacuum step of a blank, which is the same stack with a layer of HfO₂, less this stack's.", "check_against_measurements": "This method missed its check: for six elements, differences between mean shifts were 0.32 V off, where 0.25 was allowed and predicting no change gives 0.44. That supports a large change's direction, and not its size. The other quantities are unchecked. No measured shift was compared for Ag. No measured shift was compared for Be.", "limits": "There is no silicon channel, gate metal or fixed charge, and the layer was put at the interface by hand. The potentials have no explicit long-range electrostatics. PET-MAD's energies favour large dipoles more than r²SCAN's do, so it probably exaggerates differences between layers. The slab's free faces can set its gap. The melt's height is fixed by an assumed volume for each oxide, which the added thickness mostly repeats.", "note": "This is one small glass. Its step scatters from glass to glass by 0.6 to 1.2 V, depending on the layer, so only the mean of many is a prediction. A state's shares are as the DFT code divides it among the atoms, and another division would give other shares.", "zero_of_the_shifts": "The blank only adds HfO₂ to HfO₂, which should shift nothing, yet its vacuum step lies 0.26 ± 0.05 V from that of the stack with no layer, for an unknown cause. So the zero of these shifts is unsure by about that much, and those from the blank were mostly more negative than the measured ones.", "threshold_shift_of_all_cells_V": {"mean": -0.872, "standard_error": 0.078, "cells": 122, "mean_from_the_stack_with_no_layer": -0.612}, "r2SCAN": {"vacuum_step_hafnia_less_silica_eV": -1.363, "slab_gap_eV": 2.71, "highest_filled_state_shares": {"O": 0.42, "Si": 0.01, "Hf": 0.02, "Be": 0.0, "Ag": 0.55}, "lowest_empty_state_shares": {"O": 0.4, "Si": 0.04, "Hf": 0.05, "Be": 0.0, "Ag": 0.52}, "threshold_shift_V": 0.387, "largest_force_left_eV_per_angstrom": 0.06, "dopants": {"Ag": {"effective_coordination_number": 2.76, "oxygen_bond_angstrom": 2.256, "share_of_its_oxygens_on_Si": 0.38, "share_of_its_oxygens_on_Hf": 0.75}, "Be": {"effective_coordination_number": 3.36, "oxygen_bond_angstrom": 1.579, "share_of_its_oxygens_on_Si": 0.43, "share_of_its_oxygens_on_Hf": 0.57}}, "Si_O_Si_bridges": 42, "oxygens_on_one_Si": 12, "O_O_bonds": 0}, "structure_from_the_learned_potentials": {"cell_angstrom": [10.5, 10.5, 28.0], "elements": "O O O O O O Si O Si Si Si O O O O O Si Si Si O O O O O O Si Si Si O O O Si O O O O Si O O O O Si O O O O Si Si O O Si Si O O Si O O O O O Si Si Si Si O O O Si O O O Si O O Hf O O Hf O Hf O O O Hf O Hf O O O O Hf O Hf Hf Hf Hf O O O O O O Hf O O O Hf O Hf O O O O Hf O O Hf Hf O O O Hf O O Hf O Hf O O O Hf Hf O O O Hf Hf O O O O Hf O O O O O Be Ag Ag Ag Ag O Ag Ag Be O", "tags": "1011100110110100010100100110001000010111100100001000111100111110010101012111221222212211122121112112112221111211222212122112211221112212211122211111111111111", "positions_angstrom": [[8.116, 2.523, 9.912], [5.072, 6.774, 6.312], [4.949, 6.748, 9.844], [9.596, 7.295, 11.007], [1.344, 8.375, 11.84], [7.881, 7.636, 5.974], [1.552, 8.604, 6.317], [6.638, 8.449, 10.803], [4.115, 5.376, 9.625], [4.148, 9.952, 6.149], [7.176, 9.973, 10.978], [2.922, 5.374, 10.745], [2.979, 3.093, 6.219], [4.181, 2.254, 11.898], [3.766, 5.393, 8.041], [9.77, 1.144, 8.406], [4.413, 2.364, 6.45], [7.093, 10.39, 15.589], [8.202, 1.289, 8.81], [5.001, 4.071, 10.05], [1.189, 4.68, 7.801], [5.832, 3.13, 6.142], [3.721, 10.217, 12.629], [2.469, 7.542, 7.181], [9.342, 5.638, 5.253], [1.815, 5.623, 14.861], [4.367, 0.682, 11.559], [9.357, 4.074, 5.7], [6.7, 7.83, 8.166], [0.802, 9.751, 7.18], [1.058, 6.881, 9.502], [0.252, 5.694, 8.662], [4.373, 0.968, 5.602], [9.897, 6.681, 7.661], [2.63, 5.498, 5.718], [7.458, 6.117, 10.012], [3.447, 0.871, 8.603], [1.692, 9.968, 14.665], [0.465, 9.578, 9.66], [6.621, 3.188, 11.961], [8.404, 6.229, 15.666], [7.42, 2.819, 6.422], [1.883, 1.278, 8.42], [4.63, 4.704, 12.605], [0.444, 3.66, 5.612], [4.423, 2.023, 8.039], [1.805, 4.212, 6.344], [0.62, 0.262, 8.42], [8.945, 2.118, 12.47], [3.784, 10.035, 7.742], [9.432, 7.019, 6.121], [6.34, 7.835, 6.588], [5.96, 0.419, 11.444], [9.804, 4.928, 9.669], [6.43, 7.315, 9.667], [2.097, 5.114, 13.316], [8.34, 2.939, 5.014], [7.462, 1.465, 7.355], [3.76, 7.118, 12.613], [3.685, 0.459, 10.119], [5.109, 3.538, 11.599], [8.899, 5.839, 10.65], [3.296, 5.613, 12.335], [3.541, 6.37, 6.767], [8.438, 3.956, 7.098], [7.649, 10.447, 9.498], [2.795, 9.296, 5.444], [8.148, 3.047, 11.473], [5.598, 9.187, 6.024], [8.297, 10.044, 12.117], [0.24, 7.899, 5.578], [0.571, 8.12, 10.46], [7.662, 3.097, 20.968], [5.243, 6.334, 17.36], [1.979, 6.616, 18.915], [8.136, 6.36, 18.126], [7.661, 10.098, 20.968], [3.823, 1.343, 21.465], [6.434, 8.542, 18.089], [1.158, 6.592, 22.56], [7.705, 1.345, 22.925], [10.19, 6.594, 21.166], [10.189, 3.094, 21.168], [7.241, 2.977, 18.797], [2.452, 4.843, 22.936], [1.158, 3.092, 22.561], [1.563, 7.241, 14.658], [3.701, 10.039, 17.291], [8.668, 3.633, 17.497], [7.705, 4.844, 22.923], [6.412, 3.092, 22.555], [1.072, 8.269, 19.57], [9.075, 4.843, 21.452], [4.602, 1.371, 17.544], [4.16, 4.546, 17.298], [7.644, 10.24, 18.877], [0.012, 1.342, 22.981], [0.623, 5.167, 18.561], [8.704, 1.411, 19.336], [5.266, 1.342, 22.986], [3.176, 2.713, 16.94], [0.493, 4.966, 15.543], [1.158, 10.092, 22.561], [0.011, 4.844, 22.982], [2.412, 6.596, 20.979], [3.462, 5.089, 19.099], [9.729, 5.318, 17.092], [6.407, 4.677, 19.408], [4.496, 8.23, 16.816], [10.188, 10.092, 21.169], [8.115, 10.253, 16.9], [2.521, 7.662, 17.231], [4.936, 10.092, 21.173], [6.412, 6.591, 22.554], [2.453, 1.346, 22.937], [5.265, 8.341, 22.986], [8.277, 7.964, 16.646], [9.075, 1.343, 21.453], [9.592, 8.737, 15.28], [2.41, 3.097, 20.978], [7.663, 6.596, 20.968], [6.467, 6.573, 19.037], [3.413, 1.134, 19.284], [2.453, 8.345, 22.934], [3.824, 8.342, 21.463], [0.768, 9.872, 17.719], [0.919, 8.713, 16.012], [5.265, 4.842, 22.986], [7.704, 8.344, 22.922], [5.688, 3.212, 17.376], [2.45, 9.791, 18.908], [2.714, 8.705, 13.39], [0.011, 8.341, 22.983], [4.936, 3.092, 21.173], [8.978, 8.743, 19.209], [6.412, 10.091, 22.555], [9.076, 8.342, 21.452], [4.087, 8.362, 14.96], [6.168, 1.187, 18.864], [3.742, 8.25, 19.377], [4.937, 6.592, 21.171], [3.823, 4.842, 21.464], [2.41, 10.098, 20.978], [3.11, 5.284, 15.782], [10.295, 7.444, 17.356], [8.68, 4.66, 11.79], [5.755, 0.642, 16.031], [10.418, 8.621, 18.587], [8.488, 2.453, 15.717], [2.252, 1.354, 15.506], [1.612, 3.034, 18.802], [8.503, 5.457, 13.783], [7.905, 0.747, 14.476], [5.896, 7.729, 13.47], [9.331, 8.191, 13.192], [8.435, 0.79, 13.033], [6.824, 8.783, 15.321]]}, "structure_after_r2SCAN": {"cell_angstrom": [10.5, 10.5, 28.0], "elements": "O O O O O O Si O Si Si Si O O O O O Si Si Si O O O O O O Si Si Si O O O Si O O O O Si O O O O Si O O O O Si Si O O Si Si O O Si O O O O O Si Si Si Si O O O Si O O O Si O O Hf O O Hf O Hf O O O Hf O Hf O O O O Hf O Hf Hf Hf Hf O O O O O O Hf O O O Hf O Hf O O O O Hf O O Hf Hf O O O Hf O O Hf O Hf O O O Hf Hf O O O Hf Hf O O O O Hf O O O O O Be Ag Ag Ag Ag O Ag Ag Be O", "tags": "1011100110110100010100100110001000010111100100001000111100111110010101012111221222212211122121112112112221111211222212122112211221112212211122211111111111111", "positions_angstrom": [[8.046, 2.53, 9.892], [5.072, 6.774, 6.312], [4.896, 6.776, 9.848], [9.517, 7.295, 10.9], [1.222, 8.394, 11.785], [7.881, 7.636, 5.974], [1.552, 8.604, 6.317], [6.619, 8.447, 10.781], [4.07, 5.396, 9.633], [4.148, 9.952, 6.149], [7.15, 9.973, 10.953], [2.838, 5.381, 10.698], [2.979, 3.093, 6.219], [4.137, 2.244, 11.904], [3.766, 5.393, 8.041], [9.77, 1.144, 8.406], [4.413, 2.364, 6.45], [6.697, 10.537, 15.4], [8.202, 1.289, 8.81], [4.941, 4.094, 10.08], [1.189, 4.68, 7.801], [5.832, 3.13, 6.142], [3.688, 10.203, 12.603], [2.469, 7.542, 7.181], [9.342, 5.638, 5.253], [1.45, 5.73, 14.707], [4.345, 0.68, 11.553], [9.357, 4.074, 5.7], [6.7, 7.83, 8.166], [0.802, 9.751, 7.18], [1.045, 6.887, 9.481], [0.252, 5.694, 8.662], [4.373, 0.968, 5.602], [9.897, 6.681, 7.661], [2.63, 5.498, 5.718], [7.39, 6.082, 9.966], [3.447, 0.871, 8.603], [1.404, 10.046, 14.476], [0.414, 9.582, 9.626], [6.551, 3.258, 11.977], [8.018, 6.398, 15.483], [7.42, 2.819, 6.422], [1.883, 1.278, 8.42], [4.45, 4.7, 12.624], [0.444, 3.66, 5.612], [4.423, 2.023, 8.039], [1.805, 4.212, 6.344], [0.62, 0.262, 8.42], [8.871, 2.133, 12.434], [3.784, 10.035, 7.742], [9.432, 7.019, 6.121], [6.34, 7.835, 6.588], [5.936, 0.426, 11.412], [9.781, 4.917, 9.635], [6.389, 7.312, 9.658], [1.846, 5.172, 13.201], [8.34, 2.939, 5.014], [7.462, 1.465, 7.355], [3.583, 7.127, 12.594], [3.67, 0.452, 10.112], [5.02, 3.561, 11.63], [8.84, 5.823, 10.584], [3.129, 5.623, 12.304], [3.541, 6.37, 6.767], [8.438, 3.956, 7.098], [7.644, 10.44, 9.478], [2.795, 9.296, 5.444], [8.066, 3.066, 11.452], [5.598, 9.187, 6.024], [8.267, 10.067, 12.085], [0.24, 7.899, 5.578], [0.491, 8.122, 10.404], [7.215, 3.247, 20.785], [4.824, 6.454, 17.251], [1.512, 6.752, 18.747], [7.736, 6.509, 17.934], [7.214, 10.248, 20.786], [3.376, 1.494, 21.282], [6.001, 8.685, 17.937], [0.711, 6.743, 22.377], [7.258, 1.496, 22.742], [9.743, 6.745, 20.984], [9.742, 3.244, 20.986], [6.812, 3.112, 18.62], [2.006, 4.993, 22.754], [0.711, 3.243, 22.378], [1.223, 7.343, 14.492], [3.266, 10.184, 17.125], [8.234, 3.798, 17.334], [7.258, 4.995, 22.74], [5.966, 3.242, 22.372], [0.636, 8.424, 19.402], [8.628, 4.994, 21.27], [4.187, 1.502, 17.35], [3.761, 4.675, 17.167], [7.216, 10.394, 18.7], [-0.435, 1.493, 22.798], [0.16, 5.299, 18.414], [8.269, 1.56, 19.153], [4.819, 1.492, 22.803], [2.779, 2.848, 16.748], [0.089, 5.109, 15.352], [0.712, 10.242, 22.378], [-0.436, 4.994, 22.8], [1.965, 6.747, 20.796], [3.004, 5.224, 18.939], [9.319, 5.464, 16.916], [5.982, 4.819, 19.233], [4.082, 8.348, 16.782], [9.741, 10.243, 20.987], [7.694, 10.404, 16.731], [2.088, 7.791, 17.086], [4.489, 10.243, 20.99], [5.965, 6.742, 22.371], [2.006, 1.496, 22.755], [4.818, 8.492, 22.803], [7.904, 8.136, 16.48], [8.628, 1.494, 21.27], [9.238, 8.911, 15.126], [1.963, 3.248, 20.795], [7.216, 6.747, 20.785], [6.085, 6.71, 18.875], [2.984, 1.29, 19.098], [2.006, 8.496, 22.752], [3.378, 8.493, 21.281], [0.34, 10.012, 17.523], [0.563, 8.842, 15.832], [4.818, 4.993, 22.803], [7.258, 8.495, 22.74], [5.285, 3.341, 17.206], [2.002, 9.957, 18.73], [2.54, 8.766, 13.325], [-0.436, 8.492, 22.8], [4.489, 3.243, 20.99], [8.555, 8.886, 19.002], [5.965, 10.242, 22.372], [8.629, 8.493, 21.27], [3.793, 8.411, 14.912], [5.735, 1.318, 18.682], [3.311, 8.414, 19.188], [4.49, 6.742, 20.989], [3.376, 4.993, 21.282], [1.963, 10.249, 20.796], [2.701, 5.418, 15.685], [9.908, 7.572, 17.182], [8.622, 4.665, 11.734], [5.345, 0.771, 15.832], [10.009, 8.773, 18.391], [8.067, 2.61, 15.558], [1.906, 1.458, 15.304], [1.176, 3.144, 18.582], [8.204, 5.483, 13.676], [7.53, 0.901, 14.312], [5.682, 7.728, 13.397], [9.135, 8.11, 13.083], [8.298, 0.828, 12.981], [6.496, 8.93, 15.117]]}, "run_times": ["melt and quench of 2 cells with the learned potential PET-MAD, 64 runs (157 atoms): 2,013 to 5,368 s each on 4 vCPUs (AMD EPYC, Intel Xeon).", "r²SCAN relaxation, 124 runs (157 atoms): 107 to 749 s each on 16 vCPUs (AMD EPYC, Intel Xeon).", "HSE06 single point, 4 runs (157 atoms): 592 to 692 s each on 16 vCPUs (AMD EPYC)."]}